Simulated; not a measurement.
{"series": "Responses to fields and strains: HfO2 with n Ca on cation sites and n anion vacancies, in a cell of 32 formula units, as a (111) film at 0% strain", "what_changes": "the number n", "about": "These values are gathered from the members' own records, and the series may have further members that aren't given here. A pair of members is compared in the methods that have both. The methods disagree on it if two put it in opposite orders, each by more than any stated margin, and it's otherwise too close to tell if one is within that margin. Signs are counted likewise. A percentage is null where the mean size is within the margin. Agreement between methods doesn't show that they're right.", "quantities": [{"quantity": "the polar phase's static permittivity normal to the film", "methods_and_checks": ["DFT, for one domain at 0 K, from structures that the learned potential PET-MAD proposed. Each functional has its own relaxations. Against measurements, the static permittivity of stress-free cells in r²SCAN+rVV10 had errors of −31 to +145% (8 values) in HfO2 and its alloys and −11 to +27% (6 values) in ZrO2 and its alloys."], "members": [{"member": "n = 0 (Hf32O64)", "r²SCAN+rVV10": 21.0, "r²SCAN": 21.7, "PBEsol": 22.3, "LDA": 21.2}, {"member": "n = 1 (Hf31CaO63)", "r²SCAN+rVV10": 21.2, "r²SCAN": 21.9, "PBEsol": 22.6, "LDA": 21.4}, {"member": "n = 2 (Hf30Ca2O62)", "r²SCAN+rVV10": 21.2, "r²SCAN": 21.8, "PBEsol": 22.5, "LDA": 21.4}], "agreement": {"margin": 0.2, "all methods": {"on_each_member's_sign": {"agree": 3, "disagree": 0}, "on_each_pair's_order": {"agree": 0, "disagree": 0, "too_close_to_tell": 3}}, "r²SCAN against r²SCAN+rVV10": {"on_each_member's_sign": {"agree": 3, "disagree": 0}, "on_each_pair's_order": {"agree": 0, "disagree": 0, "too_close_to_tell": 3}, "mean_difference": 0.667, "mean_absolute_difference_as_percent_of_the_mean_size": 3.2, "mean_absolute_difference_in_changes_between_members_as_percent_of_their_mean_size": null}, "PBEsol against r²SCAN+rVV10": {"on_each_member's_sign": {"agree": 3, "disagree": 0}, "on_each_pair's_order": {"agree": 0, "disagree": 0, "too_close_to_tell": 3}, "mean_difference": 1.33, "mean_absolute_difference_as_percent_of_the_mean_size": 6.3, "mean_absolute_difference_in_changes_between_members_as_percent_of_their_mean_size": null}, "LDA against r²SCAN+rVV10": {"on_each_member's_sign": {"agree": 3, "disagree": 0}, "on_each_pair's_order": {"agree": 0, "disagree": 0, "too_close_to_tell": 3}, "mean_difference": 0.2, "mean_absolute_difference_as_percent_of_the_mean_size": 0.9, "mean_absolute_difference_in_changes_between_members_as_percent_of_their_mean_size": null}}}, {"quantity": "the polar phase's e33, in C/m²", "methods_and_checks": ["DFT, for one domain at 0 K, from structures that the learned potential PET-MAD proposed. Each functional has its own relaxations. Signs are for an axis along the polarisation, as counted from the fluorite structure. This quantity wasn't checked against measurements in HfO2 or ZrO2."], "members": [{"member": "n = 0 (Hf32O64)", "r²SCAN+rVV10": -1.4, "r²SCAN": -1.28, "PBEsol": -1.34, "LDA": -1.47}, {"member": "n = 1 (Hf31CaO63)", "r²SCAN+rVV10": -1.3, "r²SCAN": -1.17, "PBEsol": -1.22, "LDA": -1.36}, {"member": "n = 2 (Hf30Ca2O62)", "r²SCAN": -1.02, "PBEsol": -1.07, "LDA": -1.2}]}, {"quantity": "the polar phase's d33 with its plane clamped, in pm/V", "methods_and_checks": ["DFT, for one domain at 0 K, from structures that the learned potential PET-MAD proposed. Each functional has its own relaxations. Signs are for an axis along the polarisation, as counted from the fluorite structure. This quantity wasn't checked against measurements in HfO2 or ZrO2."], "members": [{"member": "n = 0 (Hf32O64)", "r²SCAN": -1.98, "PBEsol": -1.74, "LDA": -1.45}, {"member": "n = 1 (Hf31CaO63)", "r²SCAN+rVV10": -1.88, "r²SCAN": -2.14, "PBEsol": -1.83, "LDA": -1.47}, {"member": "n = 2 (Hf30Ca2O62)", "r²SCAN": -2.01, "PBEsol": -1.7, "LDA": -1.28}]}, {"quantity": "the tetragonal phase's static permittivity normal to the film, with its fourfold axis at about 55° to the film's normal", "methods_and_checks": ["DFT, for one domain at 0 K, from structures that the learned potential PET-MAD proposed. Each functional has its own relaxations. Against measurements, the static permittivity of stress-free cells in r²SCAN+rVV10 had errors of −31 to +145% (8 values) in HfO2 and its alloys and −11 to +27% (6 values) in ZrO2 and its alloys."], "members": [{"member": "n = 0 (Hf32O64)", "r²SCAN+rVV10": 99.1, "r²SCAN": 168.5, "PBEsol": 103.1, "LDA": 62.5}, {"member": "n = 1 (Hf31CaO63)", "note": "In every method the tetragonal cell has distorted with the cell's own period, and only 33 to 48% of the Hf and Zr that could have eight bonds keep them. That can halve its permittivity. The tetragonal phase's ions don't respond linearly to fields of ±1 MV/cm in r²SCAN+rVV10, so its linear values may hold only for much smaller ones.", "r²SCAN+rVV10": 34.7, "r²SCAN": 34.7, "PBEsol": 36.3, "LDA": 36.4}, {"member": "n = 2 (Hf30Ca2O62)", "note": "In every method the tetragonal cell has distorted with the cell's own period, and only 27 to 40% of the Hf and Zr that could have eight bonds keep them. That can halve its permittivity.", "r²SCAN+rVV10": 27.4, "r²SCAN": 27.2, "PBEsol": 29.0, "LDA": 32.0}], "agreement": {"margin": 0.6, "all methods": {"on_each_member's_sign": {"agree": 3, "disagree": 0}, "on_each_pair's_order": {"agree": 3, "disagree": 0}}, "r²SCAN against r²SCAN+rVV10": {"on_each_member's_sign": {"agree": 3, "disagree": 0}, "on_each_pair's_order": {"agree": 3, "disagree": 0}, "mean_difference": 23.1, "mean_absolute_difference_as_percent_of_the_mean_size": 43.2, "mean_absolute_difference_in_changes_between_members_as_percent_of_their_mean_size": 97.1}, "PBEsol against r²SCAN+rVV10": {"on_each_member's_sign": {"agree": 3, "disagree": 0}, "on_each_pair's_order": {"agree": 3, "disagree": 0}, "mean_difference": 2.4, "mean_absolute_difference_as_percent_of_the_mean_size": 4.5, "mean_absolute_difference_in_changes_between_members_as_percent_of_their_mean_size": 3.3}, "LDA against r²SCAN+rVV10": {"on_each_member's_sign": {"agree": 3, "disagree": 0}, "on_each_pair's_order": {"agree": 3, "disagree": 0}, "mean_difference": -10.1, "mean_absolute_difference_as_percent_of_the_mean_size": 26.6, "mean_absolute_difference_in_changes_between_members_as_percent_of_their_mean_size": 57.5}}}, {"quantity": "the monoclinic phase's static permittivity normal to the film, with its long axis (when stress-free) at about 55° to the film's normal, its twofold axis at about 55° to the film's normal and the normal within its acute angle", "methods_and_checks": ["DFT, for one domain at 0 K, from structures that the learned potential PET-MAD proposed. Each functional has its own relaxations. Against measurements, the static permittivity of stress-free cells in r²SCAN+rVV10 had errors of −31 to +145% (8 values) in HfO2 and its alloys and −11 to +27% (6 values) in ZrO2 and its alloys."], "members": [{"member": "n = 0 (Hf32O64)", "note": "In r²SCAN+rVV10, r²SCAN and LDA the monoclinic cell lies 25 to 27% of the way from the pure phase to the tetragonal phase, so its permittivity can be far from an undistorted one's.", "r²SCAN+rVV10": 20.1, "r²SCAN": 20.7, "PBEsol": 20.8, "LDA": 19.6}, {"member": "n = 1 (Hf31CaO63)", "note": "In every method the monoclinic cell lies 25 to 29% of the way from the pure phase to the polar phase or the tetragonal phase, so its permittivity can be far from an undistorted one's.", "r²SCAN+rVV10": 20.2, "r²SCAN": 20.3, "PBEsol": 20.8, "LDA": 20.0}], "agreement": {"margin": 0.2, "all methods": {"on_each_member's_sign": {"agree": 2, "disagree": 0}, "on_each_pair's_order": {"agree": 0, "disagree": 1}}, "r²SCAN against r²SCAN+rVV10": {"on_each_member's_sign": {"agree": 2, "disagree": 0}, "on_each_pair's_order": {"agree": 0, "disagree": 0, "too_close_to_tell": 1}, "mean_difference": 0.35, "mean_absolute_difference_as_percent_of_the_mean_size": 1.7, "mean_absolute_difference_in_changes_between_members_as_percent_of_their_mean_size": null}, "PBEsol against r²SCAN+rVV10": {"on_each_member's_sign": {"agree": 2, "disagree": 0}, "on_each_pair's_order": {"agree": 0, "disagree": 0, "too_close_to_tell": 1}, "mean_difference": 0.65, "mean_absolute_difference_as_percent_of_the_mean_size": 3.2, "mean_absolute_difference_in_changes_between_members_as_percent_of_their_mean_size": null}, "LDA against r²SCAN+rVV10": {"on_each_member's_sign": {"agree": 2, "disagree": 0}, "on_each_pair's_order": {"agree": 0, "disagree": 0, "too_close_to_tell": 1}, "mean_difference": -0.35, "mean_absolute_difference_as_percent_of_the_mean_size": 1.7, "mean_absolute_difference_in_changes_between_members_as_percent_of_their_mean_size": null}}}]}